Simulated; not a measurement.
{"formula": "CaCoAgGe", "space_group": "P4/nmm", "property": "magnetic moments under pressure", "method": {"name": "r²SCAN, from cells of slightly less and more volume with the shape and atoms relaxed, at 0 K", "program": "dft", "known_error": "In our tests of r²SCAN on three strongly magnetic metals, the net moment's fall with pressure was within 12% of the measured one in two of them, but three times too small in YFe₂, and in 29 crystals whose d ln m/d ln V was 1 or more, another meta-GGA found no magnetic order in half, and typically differed by a factor of two in the rest."}, "notes": ["The remaining notes are on the crystal's structure and ground state.", "r²SCAN puts the magnetic metals Cr, Fe and Co too low in energy beside many of their compounds, so one that has been made can seem unstable, most of all where that element is among its competing phases."], "caution": "The crystal's structure or ground state is in some doubt; see the notes after the results.", "structure": {"origin_choice": 2, "cell": {"a": 3.901, "c": 10.22}, "sites": [["Ca", "2c", 0.25, 0.25, 0.2471], ["Co", "2a", 0.75, 0.25, 0], ["Ag", "2b", 0.75, 0.25, 0.5], ["Ge", "2c", 0.25, 0.25, 0.8785]], "relaxed_in": "r²SCAN", "starting_structure": "a calculated one from the Alexandria database"}, "values": {"log_moment_slope_with_log_volume": null, "hydrostatic_bulk_modulus_GPa": 55.8}, "ground_state": {"method": "r²SCAN", "program": "dft", "energy_above_hull_meV_per_atom": 130, "magnetic_order": "antiferromagnetic", "kind_of_order_is_decided_in_this_method": false}, "notes_on_the_results": {"notes": ["With 2% less and more volume (steps of 0.02 in ln V), and the shape and atoms relaxed, in the same magnetic order, the pressure changes by +1.18 and −1.05 GPa, which is a bulk modulus of 55.8 GPa. Each 1% of volume changes a by 0.22% and c by 0.56%.", "The moments are lost when squeezed, so no slope is given. From the squeezed cell to the stretched one, the integral of the spin density's size is 0.000, 0.098 and 0.151 μB per atom.", "The remaining notes are on the crystal's structure and ground state.", "The magnetic order is undecided, since the lowest states are too close to rank with confidence. DFT often gives a metal weak moments that the real one lacks, so this one's may not be real."]}, "run_times": {"this_property": ["r²SCAN relaxation in a fixed cell, 9 runs (8 atoms, 588 k-points, spin-polarised): from 18 s (1 step) to 97 s (3 steps) on 16 vCPUs, summing to 9.6 min."]}}